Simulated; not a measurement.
{"formula": "Zr2Si", "space_group": "I4/mcm", "property": "shifts of the vibrations at Γ with pressure", "method": {"name": "harmonic modes at Γ, from force constants by perturbation theory in r²SCAN, in cells with 2% less and more volume, with the shape and atoms relaxed", "program": "The DFT code, with our own scripts for the modes and their slopes", "known_error": "In our only test on a metal, Sb, the slope was nearly twice the measured one, while in 14 insulators without moments, half of 62 measured slopes, all under 10 cm⁻¹ per GPa, were met within 0.4."}, "notes": ["A Grüneisen parameter is −d ln ν/d ln V, and a slope is that times the frequency over the bulk modulus, both at zero pressure and 0 K.", "In our tests, two codes' Grüneisen parameters differed by up to 0.15 for lines above 170 cm⁻¹, and mostly by up to 0.4 for those from 90 to 150, and none under 90 was compared. For a line near 90 cm⁻¹ that pressure softens fast, they were −5.9 and −4.4.", "The k-points can move a metal's low modes far: in our tests a denser mesh raised one by half in one metal, and made a large imaginary one real in another."], "caution": "Some of these results are doubtful; see the notes after them.", "values": {"highest_mode_slope_cm-1_per_GPa": 3.6, "highest_mode_gruneisen_parameter": 1.4, "least_gruneisen_parameter_of_modes_from_50_cm-1": 1.29, "modes": [{"frequency_cm-1": 151, "symmetry": "Eu", "allowed_in": "infrared", "gruneisen_parameter": 1.4, "slope_cm-1_per_GPa": 1.6, "kinetic_energy_and_motion": "Zr 94%"}, {"frequency_cm-1": 154, "symmetry": "Eg", "allowed_in": "Raman", "gruneisen_parameter": 1.7, "slope_cm-1_per_GPa": 2.0, "kinetic_energy_and_motion": "Zr 95%"}, {"frequency_cm-1": 155, "symmetry": "A2g", "allowed_in": "neither Raman nor infrared", "gruneisen_parameter": 1.7, "slope_cm-1_per_GPa": 2.0, "kinetic_energy_and_motion": "Zr 73%, Si 27%"}, {"frequency_cm-1": 169, "symmetry": "B1u", "allowed_in": "neither Raman nor infrared", "gruneisen_parameter": 2.3, "slope_cm-1_per_GPa": 3.0, "kinetic_energy_and_motion": "Zr 100%"}, {"frequency_cm-1": 179, "symmetry": "B2g", "allowed_in": "Raman", "gruneisen_parameter": 1.61, "slope_cm-1_per_GPa": 2.2, "kinetic_energy_and_motion": "Zr 100%"}, {"frequency_cm-1": 198, "symmetry": "A1g", "allowed_in": "Raman", "gruneisen_parameter": 1.29, "slope_cm-1_per_GPa": 1.9, "kinetic_energy_and_motion": "Zr 100%"}, {"frequency_cm-1": 203, "symmetry": "B1g", "allowed_in": "Raman", "gruneisen_parameter": 1.49, "slope_cm-1_per_GPa": 2.3, "kinetic_energy_and_motion": "Zr 100%"}, {"frequency_cm-1": 260, "symmetry": "A2u", "allowed_in": "infrared", "gruneisen_parameter": 1.39, "slope_cm-1_per_GPa": 2.7, "kinetic_energy_and_motion": "Si 87%; stretches Zr–Si"}, {"frequency_cm-1": 312, "symmetry": "A2g", "allowed_in": "neither Raman nor infrared", "gruneisen_parameter": 2.25, "slope_cm-1_per_GPa": 5.3, "kinetic_energy_and_motion": "Si 73%, Zr 27%; stretches Zr–Si"}, {"frequency_cm-1": 328, "symmetry": "Eu", "allowed_in": "infrared", "gruneisen_parameter": 1.63, "slope_cm-1_per_GPa": 4.1, "kinetic_energy_and_motion": "Si 80%, Zr 20%; stretches Zr–Si"}, {"frequency_cm-1": 339, "symmetry": "Eg", "allowed_in": "Raman", "gruneisen_parameter": 1.4, "slope_cm-1_per_GPa": 3.6, "kinetic_energy_and_motion": "Si 95%; stretches Zr–Si"}], "bulk_modulus_GPa": 131, "percent_change_of_axes_for_1_percent_of_volume": {"a": 0.34, "c": 0.33}}, "structure": {"cell": {"a": 6.628, "c": 5.298}, "sites": [["Zr", "8h", 0.1576, 0.6576, 0], ["Si", "4a", 0, 0, 0.25]], "relaxed_in": "r²SCAN", "starting_structure": "a measured one from the Crystallography Open Database"}, "ground_state": {"method": "r²SCAN", "program": "dft", "energy_above_hull_meV_per_atom": 0, "magnetic_order": "none"}, "notes_on_the_results": {"notes": ["If it's really a metal, free electrons largely hide the infrared lines.", "A separate calculation of its harmonic spectrum, by frozen waves, found no imaginary mode at its own wavevectors."]}, "run_times": {"this_property": ["r²SCAN relaxation in a fixed cell, 5 runs (6 atoms, 768 k-points): from 5 s (1 step) to 17 s (3 steps) on 16 vCPUs, summing to 41 s.", "r²SCAN DFPT Γ-point phonons with their ground state, 3 runs (6 atoms, 768 k-points): 2.0 to 2.4 min each on 16 vCPUs (Intel Xeon), summing to 6.5 min.", "Together these used 1.9 vCPU-hours."]}}